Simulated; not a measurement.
{"formula": "BaSnO3", "space_group": "Pm-3m", "property": "surface energy and band edges", "of": {"face": "(2 1 0)", "termination": "half a plane of BaO, with SnO2 at 0.92 Å beneath it as cut"}, "method": {"name": "r²SCAN on a slab, with HSE06 for the band edges that are marked so", "program": "dft", "known_error": "In our tests on ten faces, ionisation energies were on average 0.4 eV off in HSE06 and 0.8 in r²SCAN, and up to 1.1 and 1.7 too low (MgO), and seven faces' affinities 0.3 and 0.4 eV off on average, and up to 0.9 and 1.2; the surface energy is untested."}, "notes": ["The band edges are the crystal's own, and leave out the face's states in the gap.", "The cut leaves half of one plane on each side, and a face that ends in a whole plane can have very different values.", "The cut breaks 26.2 Ba–O (2.92 Å) and 7.9 Sn–O (2.07 Å) bonds per nm², for the two new faces together.", "The slab is bare and stoichiometric. A learned potential (PET-OMat) chose its cut and starting positions, from which r²SCAN relaxed it, with its middle held. A reconstruction may have been missed.", "The values leave out spin–orbit coupling.", "The remaining notes are on the crystal's structure and ground state.", "The gap of an oxide of Zn, Cd, In or tetravalent Sn in r²SCAN is often half the real one."], "values": {"surface_energy_J_per_m2": 1.42, "ionisation_energy_eV": 5.18, "electron_affinity_eV": 3.62, "ionisation_energy_hse06_eV": 5.92, "electron_affinity_hse06_eV": 3.4, "gap_at_face_eV": 1.42, "filled_surface_states_above_valence_top_eV": 0.14, "tensile_surface_stress_averaged_over_directions_N_per_m": 0.3, "outer_atoms_move_out_from_slab_middle_A": {"O": -0.08, "Ba": -0.18}}, "measured": ["Measured on BaSnO3 (Pm-3m): electron affinity 3.91 eV.", "Measured on BaSnO3 (Pm-3m): ionisation energy 7.01 eV."], "structure": {"cell": {"a": 4.131}, "sites": [["Ba", "1a", 0, 0, 0], ["Sn", "1b", 0.5, 0.5, 0.5], ["O", "3c", 0, 0.5, 0.5]], "relaxed_in": "r²SCAN", "starting_structure": "a measured one from the Crystallography Open Database", "slab": {"atoms": 90, "thickness_A": 16.6, "surface_cell": {"a": 8.26, "b": 9.24, "gamma": 90.0}}}, "ground_state": {"method": "r²SCAN", "program": "dft", "energy_above_hull_meV_per_atom": 0, "magnetic_order": "none"}, "run_times": {"this_property": ["The learned potential PET-OMat, first guess at the structure, which DFT may not use (5 atoms): 9 s on 4 vCPUs (Intel Xeon).", "The learned potential PET-OMat, screening and relaxations of candidate slabs, 3 runs (at most 128 atoms): from 53 s (1 face) to 3.0 min (7 faces) on 16 vCPUs (AMD EPYC), summing to 5.3 min.", "r²SCAN single point, 9 runs: from 2 s (5 atoms, 150 k-points) to 49 s (50 atoms, 6 k-points, cell with vacuum) on 4 vCPUs (AMD EPYC), summing to 3.2 min.", "r²SCAN single point, 5 runs (cell with vacuum): from 19 s (50 atoms, 12 k-points) to 2.2 min (90 atoms, 9 k-points) on 16 vCPUs, summing to 4.2 min.", "r²SCAN relaxation in a fixed cell (20 atoms, 16 k-points, cell with vacuum, 5 steps): 59 s on 4 vCPUs (AMD EPYC).", "r²SCAN relaxation in a fixed cell, 5 runs (cell with vacuum): from 45 s (30 atoms, 36 k-points, 5 steps) to 7.2 min (90 atoms, 4 k-points, 9 steps) on 16 vCPUs (AMD EPYC), summing to 16 min.", "r²SCAN single point with band energies, 3 runs (cell with vacuum): from 30 s (30 atoms, 49 k-points, bands at 23 k-points) to 4.9 min (90 atoms, 9 k-points, bands at 14 k-points) on 16 vCPUs (AMD EPYC), summing to 6.9 min.", "r²SCAN single point with band energies, 2 runs (5 atoms, bands at 1 k-point): 1 s (5×5×5 k-mesh) and 3 s (128 k-points) on 4 vCPUs (AMD EPYC).", "HSE06 single point, 4 runs: from 4 s (5 atoms, 128 k-points) to 2.4 h (60 atoms, 4 k-points, cell with vacuum) on 16 vCPUs, summing to 2.6 h.", "Together these used 50 vCPU-hours.", "These runs were for 3 cuts of its faces together."]}}